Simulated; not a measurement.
{"material": "amorphous Ca₀.₈Zr₀.₂O₁.₂ on GaN", "family": "amorphous insulators on GaN and silicon carbide", "design": {"channel": "GaN", "host": "Ca", "guest": "Zr", "share": 0.2, "nitrogen": 0}, "what": "one periodic stack of amorphous Ca₀.₈Zr₀.₂O₁.₂ and GaN(0001), with two interfaces", "formula": "Ca40Ga120Zr10H18N120O69", "method": "Quenched from the melt with the learned potential PET-MAD, and partly relaxed in r²SCAN with the channel's inner planes held. The barriers use this stack's line-up, HSE06 edges for the channel, and dielectric-dependent PBE0 edges for the vibrating glass. The channel is two mirrored halves, whose backs are capped with hydrogen and face each other across a gap.", "check_against_measurements": {"summary": "Barriers for holes were compared with 18 photoemission values from three groups, mostly of simple oxides on GaN. A change of insulator within one group's values was 0.63 eV off, against 1.03 eV for predicting no change, but among the metal oxides alone it was hardly better than predicting no change. Barriers for electrons failed the same check (1.6 eV off, no better than no change), and oxynitrides, the interface's own dipole and the other properties are unchecked.", "properties": {"barrier for holes": {"bar": "missed, with an error in a change of 0.63 eV, where 0.5 was allowed and predicting no change gives 1.03", "least_change_taken_as_resolved": "0.65 eV"}}, "failed": {"barrier for electrons": "an error in a change of 1.63 eV, against a bar of 0.50 and 1.60 for predicting no change"}}, "known_limit": "Against 12 measured cases on GaN and SiC, ten of this method's conduction edges were within about 0.8 eV, as often high as low. MgO's was about 3 eV too low, and that of an oxide of Al and Ti 1.5 eV too high. So a change in the barrier for electrons between insulators was no better than predicting none.", "caveats": ["By our own rule, a cell is partly crystallised if its cations' strongest Bragg peak is over half a perfect crystal's. Glassy ones have 0.15 to 0.4 of it, and some lie between.", "The hybrid's gaps of these glasses can miss those of real films by about 2 eV either way. Silica's is 9.9 eV against a measured 8.9 (Afanas'ev and Stesmans, 2000), and MgO's barriers on GaN are 2.3 eV for holes and 0.1 for electrons, against a measured 1.2 and 2.8 (Supardan and colleagues, 2019)."], "quench_ps": 13.8, "partly_crystallised": false, "strongest_bragg_peak_of_the_cations": 0.27, "barriers_ev": {"electrons": 2.223, "holes": -0.049}, "r2scan_gap_at_one_k_point_ev": 1.2, "largest_force_left_ev_angstrom": 0.163, "structure_from_learned_potential": {"lattice_angstrom": [[9.567, 5.524, 0.0], [-9.567, 5.524, 0.0], [0.0, 0.0, 50.777]], "sites_fractional": [["Ga", 0.9971, 0.4943, 0.5574], ["Ga", 0.1629, 0.8361, 0.555], ["Ga", 0.9986, 0.0004, 0.5461], ["Ga", 0.167, 0.3383, 0.5561], ["Ga", 0.332, 0.6706, 0.5442], ["Ga", 0.3401, 0.1638, 0.5551], ["Ga", 0.5004, 0.498, 0.5529], ["Ga", 0.6524, 0.8185, 0.5549], ["Ga", 0.501, 0.0026, 0.5547], ["Ga", 0.6677, 0.3344, 0.5448], ["Ga", 0.8298, 0.6668, 0.5535], ["Ga", 0.8348, 0.1636, 0.5558], ["N", 0.1603, 0.6658, 0.5412], ["N", 0.3328, 0.997, 0.5404], ["N", 0.1705, 0.1698, 0.5422], ["N", 0.3332, 0.5009, 0.5401], ["N", 0.5003, 0.8381, 0.539], ["N", 0.4983, 0.332, 0.539], ["N", 0.6635, 0.6628, 0.5395], ["N", 0.8246, 0.9909, 0.5411], ["N", 0.6699, 0.1668, 0.5404], ["N", 0.8367, 0.5032, 0.5405], ["N", 0.9965, 0.8314, 0.5395], ["N", 0.9998, 0.33, 0.5412], ["Ga", 0.1628, 0.6664, 0.5015], ["Ga", 0.3335, 0.9994, 0.5023], ["Ga", 0.1694, 0.1693, 0.5018], ["Ga", 0.3331, 0.4978, 0.501], ["Ga", 0.5025, 0.8363, 0.5006], ["Ga", 0.498, 0.333, 0.5006], ["Ga", 0.6665, 0.6666, 0.5017], ["Ga", 0.8302, 0.9989, 0.5016], ["Ga", 0.6672, 0.1644, 0.5012], ["Ga", 0.8363, 0.5026, 0.5013], ["Ga", 0.9997, 0.8317, 0.5009], ["Ga", 1.0, 0.3329, 0.5029], ["N", 0.0, 0.5, 0.4888], ["N", 0.1667, 0.8333, 0.4888], ["N", 0.0, 0.0, 0.4888], ["N", 0.1667, 0.3333, 0.4888], ["N", 0.3333, 0.6667, 0.4888], ["N", 0.3333, 0.1667, 0.4888], ["N", 0.5, 0.5, 0.4888], ["N", 0.6667, 0.8333, 0.4888], ["N", 0.5, 0.0, 0.4888], ["N", 0.6667, 0.3333, 0.4888], ["N", 0.8333, 0.6667, 0.4888], ["N", 0.8333, 0.1667, 0.4888], ["Ga", 0.0, 0.5, 0.4503], ["Ga", 0.1667, 0.8333, 0.4503], ["Ga", 0.0, 0.0, 0.4503], ["Ga", 0.1667, 0.3333, 0.4503], ["Ga", 0.3333, 0.6667, 0.4503], ["Ga", 0.3333, 0.1667, 0.4503], ["Ga", 0.5, 0.5, 0.4503], ["Ga", 0.6667, 0.8333, 0.4503], ["Ga", 0.5, 0.0, 0.4503], ["Ga", 0.6667, 0.3333, 0.4503], ["Ga", 0.8333, 0.6667, 0.4503], ["Ga", 0.8333, 0.1667, 0.4503], ["N", 0.1667, 0.6667, 0.4377], ["N", 0.3333, 1.0, 0.4377], ["N", 0.1667, 0.1667, 0.4377], ["N", 0.3333, 0.5, 0.4377], ["N", 0.5, 0.8333, 0.4377], ["N", 0.5, 0.3333, 0.4377], ["N", 0.6667, 0.6667, 0.4377], ["N", 0.8333, 1.0, 0.4377], ["N", 0.6667, 0.1667, 0.4377], ["N", 0.8333, 0.5, 0.4377], ["N", 0.0, 0.8333, 0.4377], ["N", 1.0, 0.3333, 0.4377], ["Ga", 0.1667, 0.6667, 0.3991], ["Ga", 0.3333, 1.0, 0.3991], ["Ga", 0.1667, 0.1667, 0.3991], ["Ga", 0.3333, 0.5, 0.3991], ["Ga", 0.5, 0.8333, 0.3991], ["Ga", 0.5, 0.3333, 0.3991], ["Ga", 0.6667, 0.6667, 0.3991], ["Ga", 0.8333, 1.0, 0.3991], ["Ga", 0.6667, 0.1667, 0.3991], ["Ga", 0.8333, 0.5, 0.3991], ["Ga", 0.0, 0.8333, 0.3991], ["Ga", 1.0, 0.3333, 0.3991], ["N", 0.0, 0.5, 0.3865], ["N", 0.1667, 0.8333, 0.3865], ["N", 0.0, 0.0, 0.3865], ["N", 0.1667, 0.3333, 0.3865], ["N", 0.3333, 0.6667, 0.3865], ["N", 0.3333, 0.1667, 0.3865], ["N", 0.5, 0.5, 0.3865], ["N", 0.6667, 0.8333, 0.3865], ["N", 0.5, 0.0, 0.3865], ["N", 0.6667, 0.3333, 0.3865], ["N", 0.8333, 0.6667, 0.3865], ["N", 0.8333, 0.1667, 0.3865], ["Ga", 0.0, 0.5, 0.348], ["Ga", 0.1667, 0.8333, 0.348], ["Ga", 0.0, 0.0, 0.348], ["Ga", 0.1667, 0.3333, 0.348], ["Ga", 0.3333, 0.6667, 0.348], ["Ga", 0.3333, 0.1667, 0.348], ["Ga", 0.5, 0.5, 0.348], ["Ga", 0.6667, 0.8333, 0.348], ["Ga", 0.5, 0.0, 0.348], ["Ga", 0.6667, 0.3333, 0.348], ["Ga", 0.8333, 0.6667, 0.348], ["Ga", 0.8333, 0.1667, 0.348], ["N", 0.1667, 0.6667, 0.3354], ["N", 0.3333, 1.0, 0.3354], ["N", 0.1667, 0.1667, 0.3354], ["N", 0.3333, 0.5, 0.3354], ["N", 0.5, 0.8333, 0.3354], ["N", 0.5, 0.3333, 0.3354], ["N", 0.6667, 0.6667, 0.3354], ["N", 0.8333, 1.0, 0.3354], ["N", 0.6667, 0.1667, 0.3354], ["N", 0.8333, 0.5, 0.3354], ["N", 0.0, 0.8333, 0.3354], ["N", 1.0, 0.3333, 0.3354], ["H", 0.3333, 1.0, 0.3153], ["H", 0.1667, 0.1667, 0.3153], ["H", 0.3333, 0.5, 0.3153], ["H", 0.5, 0.8333, 0.3153], ["H", 0.6667, 0.6667, 0.3153], ["H", 0.6667, 0.1667, 0.3153], ["H", 0.8333, 0.5, 0.3153], ["H", 0.0, 0.8333, 0.3153], ["H", 1.0, 0.3333, 0.3153], ["Ga", 0.0167, 0.5037, 0.9953], ["Ga", 0.1672, 0.8364, 0.9998], ["Ga", 0.0016, 0.9945, 0.007], ["Ga", 0.163, 0.3205, 0.9984], ["Ga", 0.3417, 0.6658, 0.997], ["Ga", 0.3399, 0.1693, 0.0103], ["Ga", 0.497, 0.4965, 0.9968], ["Ga", 0.6663, 0.8323, 0.0083], ["Ga", 0.5013, 0.0035, 0.9962], ["Ga", 0.6708, 0.3333, 0.9993], ["Ga", 0.8316, 0.6669, 0.9969], ["Ga", 0.8339, 0.1658, 0.9958], ["N", 0.1769, 0.6728, 0.0114], ["N", 0.3371, 0.0001, 0.0135], ["N", 0.1667, 0.1607, 0.0152], ["N", 0.3297, 0.4934, 0.011], ["N", 0.5013, 0.8373, 0.0125], ["N", 0.5048, 0.3394, 0.0135], ["N", 0.6627, 0.6618, 0.0126], ["N", 0.8367, 0.001, 0.0125], ["N", 0.669, 0.1637, 0.0116], ["N", 0.8425, 0.504, 0.0098], ["N", 0.9969, 0.8269, 0.0136], ["N", 0.9999, 0.3287, 0.0108], ["Ga", 0.1676, 0.6659, 0.0499], ["Ga", 0.334, 0.9966, 0.0521], ["Ga", 0.1661, 0.1681, 0.0536], ["Ga", 0.333, 0.4996, 0.0498], ["Ga", 0.4966, 0.8336, 0.0513], ["Ga", 0.5044, 0.3379, 0.0522], ["Ga", 0.6664, 0.6632, 0.0515], ["Ga", 0.8339, 0.0029, 0.0524], ["Ga", 0.6668, 0.1657, 0.0499], ["Ga", 0.8363, 0.5009, 0.0493], ["Ga", 0.9995, 0.8299, 0.052], ["Ga", 0.9995, 0.3335, 0.0496], ["N", 0.0, 0.5, 0.0638], ["N", 0.1667, 0.8333, 0.0638], ["N", 0.0, 0.0, 0.0638], ["N", 0.1667, 0.3333, 0.0638], ["N", 0.3333, 0.6667, 0.0638], ["N", 0.3333, 0.1667, 0.0638], ["N", 0.5, 0.5, 0.0638], ["N", 0.6667, 0.8333, 0.0638], ["N", 0.5, 0.0, 0.0638], ["N", 0.6667, 0.3333, 0.0638], ["N", 0.8333, 0.6667, 0.0638], ["N", 0.8333, 0.1667, 0.0638], ["Ga", 0.0, 0.5, 0.1023], ["Ga", 0.1667, 0.8333, 0.1023], ["Ga", 0.0, 0.0, 0.1023], ["Ga", 0.1667, 0.3333, 0.1023], ["Ga", 0.3333, 0.6667, 0.1023], ["Ga", 0.3333, 0.1667, 0.1023], ["Ga", 0.5, 0.5, 0.1023], ["Ga", 0.6667, 0.8333, 0.1023], ["Ga", 0.5, 0.0, 0.1023], ["Ga", 0.6667, 0.3333, 0.1023], ["Ga", 0.8333, 0.6667, 0.1023], ["Ga", 0.8333, 0.1667, 0.1023], ["N", 0.1667, 0.6667, 0.1149], ["N", 0.3333, 1.0, 0.1149], ["N", 0.1667, 0.1667, 0.1149], ["N", 0.3333, 0.5, 0.1149], ["N", 0.5, 0.8333, 0.1149], ["N", 0.5, 0.3333, 0.1149], ["N", 0.6667, 0.6667, 0.1149], ["N", 0.8333, 1.0, 0.1149], ["N", 0.6667, 0.1667, 0.1149], ["N", 0.8333, 0.5, 0.1149], ["N", 0.0, 0.8333, 0.1149], ["N", 1.0, 0.3333, 0.1149], ["Ga", 0.1667, 0.6667, 0.1534], ["Ga", 0.3333, 1.0, 0.1534], ["Ga", 0.1667, 0.1667, 0.1534], ["Ga", 0.3333, 0.5, 0.1534], ["Ga", 0.5, 0.8333, 0.1534], ["Ga", 0.5, 0.3333, 0.1534], ["Ga", 0.6667, 0.6667, 0.1534], ["Ga", 0.8333, 1.0, 0.1534], ["Ga", 0.6667, 0.1667, 0.1534], ["Ga", 0.8333, 0.5, 0.1534], ["Ga", 0.0, 0.8333, 0.1534], ["Ga", 1.0, 0.3333, 0.1534], ["N", 0.0, 0.5, 0.1661], ["N", 0.1667, 0.8333, 0.1661], ["N", 0.0, 0.0, 0.1661], ["N", 0.1667, 0.3333, 0.1661], ["N", 0.3333, 0.6667, 0.1661], ["N", 0.3333, 0.1667, 0.1661], ["N", 0.5, 0.5, 0.1661], ["N", 0.6667, 0.8333, 0.1661], ["N", 0.5, 0.0, 0.1661], ["N", 0.6667, 0.3333, 0.1661], ["N", 0.8333, 0.6667, 0.1661], ["N", 0.8333, 0.1667, 0.1661], ["Ga", 0.0, 0.5, 0.2046], ["Ga", 0.1667, 0.8333, 0.2046], ["Ga", 0.0, 0.0, 0.2046], ["Ga", 0.1667, 0.3333, 0.2046], ["Ga", 0.3333, 0.6667, 0.2046], ["Ga", 0.3333, 0.1667, 0.2046], ["Ga", 0.5, 0.5, 0.2046], ["Ga", 0.6667, 0.8333, 0.2046], ["Ga", 0.5, 0.0, 0.2046], ["Ga", 0.6667, 0.3333, 0.2046], ["Ga", 0.8333, 0.6667, 0.2046], ["Ga", 0.8333, 0.1667, 0.2046], ["N", 0.1667, 0.6667, 0.2172], ["N", 0.3333, 1.0, 0.2172], ["N", 0.1667, 0.1667, 0.2172], ["N", 0.3333, 0.5, 0.2172], ["N", 0.5, 0.8333, 0.2172], ["N", 0.5, 0.3333, 0.2172], ["N", 0.6667, 0.6667, 0.2172], ["N", 0.8333, 1.0, 0.2172], ["N", 0.6667, 0.1667, 0.2172], ["N", 0.8333, 0.5, 0.2172], ["N", 0.0, 0.8333, 0.2172], ["N", 1.0, 0.3333, 0.2172], ["H", 0.3333, 1.0, 0.2373], ["H", 0.1667, 0.1667, 0.2373], ["H", 0.3333, 0.5, 0.2373], ["H", 0.5, 0.8333, 0.2373], ["H", 0.6667, 0.6667, 0.2373], ["H", 0.6667, 0.1667, 0.2373], ["H", 0.8333, 0.5, 0.2373], ["H", 0.0, 0.8333, 0.2373], ["H", 1.0, 0.3333, 0.2373], ["Zr", 0.2377, 0.0884, 0.8279], ["Ca", 0.6046, 0.4169, 0.9326], ["O", 0.8112, 0.6872, 0.7721], ["O", 0.4441, 0.1445, 0.6442], ["O", 0.1972, 0.3722, 0.5916], ["O", 0.7676, 0.8413, 0.8391], ["Zr", 0.1921, 0.9001, 0.7191], ["O", 0.6544, 0.3881, 0.7664], ["O", 0.4071, 0.1758, 0.8057], ["O", 0.9266, 0.7379, 0.8683], ["O", 0.6977, 0.1329, 0.6429], ["O", 0.1711, 0.2557, 0.9655], ["Ca", 0.6634, 0.1717, 0.9394], ["Ca", 0.2805, 0.4559, 0.9436], ["Ca", 0.2789, 0.7827, 0.9455], ["O", 0.1267, 0.7125, 0.9119], ["O", 0.5013, 0.5019, 0.9608], ["Zr", 0.5247, 0.0472, 0.6673], ["Ca", 0.6615, 0.9563, 0.6146], ["Ca", 0.6458, 0.2946, 0.8058], ["O", 0.7725, 0.3793, 0.9126], ["Ca", 0.6575, 0.5654, 0.7292], ["O", 0.731, 0.7773, 0.908], ["Ca", 0.9752, 0.2646, 0.762], ["O", 0.0512, 0.9648, 0.8105], ["O", 0.0093, 0.2863, 0.8215], ["Ca", 0.8491, 0.2243, 0.678], ["Ca", 0.2611, 0.4166, 0.8111], ["Ca", 0.9971, 0.3127, 0.6154], ["O", 0.3317, 0.105, 0.733], ["Ca", 0.2321, 0.7153, 0.6679], ["O", 0.2349, 0.248, 0.846], ["Ca", 0.9743, 0.8709, 0.6129], ["Zr", 0.2316, 0.2175, 0.722], ["O", 0.0671, 0.9924, 0.7142], ["O", 0.4191, 0.8614, 0.6427], ["O", 0.1545, 0.3524, 0.7153], ["Zr", 0.6504, 0.5971, 0.6152], ["O", 0.8583, 0.3597, 0.7878], ["Ca", 0.5303, 0.3551, 0.671], ["O", 0.0856, 0.5224, 0.962], ["O", 0.9622, 0.0686, 0.879], ["O", 0.406, 0.2437, 0.9179], ["O", 0.0092, 0.4883, 0.863], ["Ca", 0.8887, 0.6543, 0.673], ["O", 0.1286, 0.8187, 0.7534], ["O", 0.8402, 0.9966, 0.7715], ["O", 0.202, 0.5779, 0.8174], ["O", 0.1744, 0.2243, 0.7614], ["O", 0.3671, 0.9106, 0.6986], ["Ca", 0.6334, 0.7291, 0.9474], ["Ca", 0.8135, 0.4918, 0.8736], ["O", 0.6256, 0.2315, 0.6881], ["Ca", 0.2802, 0.1127, 0.9502], ["O", 0.3685, 0.6478, 0.695], ["O", 0.8128, 0.6777, 0.5889], ["Ca", 0.3109, 0.5134, 0.7447], ["Ca", 0.0305, 0.4844, 0.7139], ["Zr", 0.876, 0.5356, 0.7666], ["O", 0.0494, 0.8622, 0.654], ["Zr", 0.991, 0.468, 0.8214], ["Ca", 0.3695, 0.5932, 0.6049], ["Ca", 0.8268, 0.0009, 0.7188], ["O", 0.9872, 0.4739, 0.592], ["Ca", 0.8656, 0.7104, 0.8192], ["O", 0.5812, 0.7616, 0.5882], ["Ca", 0.626, 0.7578, 0.7721], ["O", 0.0068, 0.6395, 0.8003], ["Ca", 0.2318, 0.1376, 0.8892], ["Ca", 0.5975, 0.7156, 0.6709], ["O", 0.7836, 0.4667, 0.8315], ["Ca", 0.0671, 0.2995, 0.8668], ["Ca", 0.1388, 0.7518, 0.8692], ["O", 0.4715, 0.993, 0.9609], ["O", 0.6359, 0.7701, 0.7269], ["Ca", 0.0071, 0.4759, 0.9191], ["O", 0.4434, 0.5273, 0.6402], ["O", 0.8234, 0.133, 0.9604], ["O", 0.4241, 0.3938, 0.7265], ["O", 0.4353, 0.5187, 0.7812], ["O", 0.4178, 0.7701, 0.7542], ["O", 0.6751, 0.4529, 0.633], ["Ca", 0.9966, 0.1455, 0.9312], ["O", 0.0933, 0.5144, 0.7562], ["O", 0.6342, 0.3093, 0.9651], ["Ca", 0.0109, 0.9341, 0.7663], ["O", 0.8158, 0.7097, 0.9631], ["O", 0.6745, 0.5812, 0.6862], ["O", 0.7444, 0.777, 0.6355], ["O", 0.2597, 0.2237, 0.6787], ["O", 0.3859, 0.1745, 0.5894], ["O", 0.3991, 0.6842, 0.9622], ["Ca", 0.2188, 0.7111, 0.7797], ["Ca", 0.3315, 0.9688, 0.6132], ["O", 0.0919, 0.1139, 0.6281], ["O", 0.4891, 0.4792, 0.5887], ["Zr", 0.0775, 0.0521, 0.6652], ["O", 0.2494, 0.9881, 0.8588], ["O", 0.1396, 0.855, 0.5894], ["O", 0.9191, 0.0656, 0.6774], ["O", 0.1203, 0.3536, 0.9107], ["O", 0.85, 0.2227, 0.7245], ["O", 0.0613, 0.4392, 0.6632], ["Zr", 0.4776, 0.8169, 0.7167], ["Ca", 0.3148, 0.2818, 0.6155], ["O", 0.8355, 0.1371, 0.5907], ["Ca", 0.8975, 0.045, 0.8151], ["Ca", 0.6237, 0.2429, 0.6136], ["Ca", 0.2509, 0.4285, 0.6755], ["O", 0.1608, 0.8737, 0.9653], ["O", 0.5225, 0.0138, 0.59], ["Zr", 0.8438, 0.8626, 0.8751], ["Ca", 0.9927, 0.7958, 0.9326], ["Ca", 0.6722, 0.261, 0.7301], ["O", 0.8409, 0.5006, 0.7277], ["Ca", 0.4204, 0.3058, 0.7688], ["O", 0.085, 0.7106, 0.698], ["O", 0.0988, 0.0194, 0.9241], ["O", 0.6306, 0.9621, 0.6927]]}, "structure_after_r2scan": {"lattice_angstrom": [[9.567, 5.524, 0.0], [-9.567, 5.524, 0.0], [0.0, 0.0, 50.777]], "sites_fractional": [["Ga", 0.9792, 0.4783, 0.5572], ["Ga", 0.1632, 0.8365, 0.5568], ["Ga", 0.9927, 0.0024, 0.5476], ["Ga", 0.1679, 0.3407, 0.556], ["Ga", 0.3299, 0.6691, 0.545], ["Ga", 0.3351, 0.1637, 0.5548], ["Ga", 0.5008, 0.4987, 0.5532], ["Ga", 0.6527, 0.8219, 0.5546], ["Ga", 0.5038, 0.0069, 0.5545], ["Ga", 0.6702, 0.3345, 0.5468], ["Ga", 0.8312, 0.6731, 0.5537], ["Ga", 0.8353, 0.1604, 0.5559], ["N", 0.1543, 0.6591, 0.5433], ["N", 0.3324, 0.997, 0.5407], ["N", 0.1669, 0.1704, 0.542], ["N", 0.334, 0.5013, 0.5398], ["N", 0.4969, 0.8381, 0.5392], ["N", 0.4997, 0.3317, 0.5397], ["N", 0.6628, 0.6642, 0.5395], ["N", 0.8203, 0.9886, 0.5391], ["N", 0.6736, 0.1686, 0.5399], ["N", 0.8339, 0.5071, 0.5402], ["N", 0.0002, 0.8368, 0.5402], ["N", 0.9994, 0.3277, 0.5408], ["Ga", 0.1615, 0.6656, 0.5025], ["Ga", 0.3333, 0.9992, 0.5027], ["Ga", 0.1682, 0.1689, 0.5023], ["Ga", 0.3333, 0.4979, 0.5012], ["Ga", 0.5023, 0.8365, 0.501], ["Ga", 0.4988, 0.3331, 0.5012], ["Ga", 0.6665, 0.667, 0.5019], ["Ga", 0.8301, 0.9985, 0.5012], ["Ga", 0.668, 0.1653, 0.5015], ["Ga", 0.8351, 0.5027, 0.5015], ["Ga", 0.0003, 0.833, 0.5017], ["Ga", 0.9999, 0.3323, 0.5028], ["N", 0.0, 0.5, 0.4888], ["N", 0.1667, 0.8333, 0.4888], ["N", 0.0, 0.0, 0.4888], ["N", 0.1667, 0.3333, 0.4888], ["N", 0.3333, 0.6667, 0.4888], ["N", 0.3333, 0.1667, 0.4888], ["N", 0.5, 0.5, 0.4888], ["N", 0.6667, 0.8333, 0.4888], ["N", 0.5, 0.0, 0.4888], ["N", 0.6667, 0.3333, 0.4888], ["N", 0.8333, 0.6667, 0.4888], ["N", 0.8333, 0.1667, 0.4888], ["Ga", 0.0, 0.5, 0.4503], ["Ga", 0.1667, 0.8333, 0.4503], ["Ga", 0.0, 0.0, 0.4503], ["Ga", 0.1667, 0.3333, 0.4503], ["Ga", 0.3333, 0.6667, 0.4503], ["Ga", 0.3333, 0.1667, 0.4503], ["Ga", 0.5, 0.5, 0.4503], ["Ga", 0.6667, 0.8333, 0.4503], ["Ga", 0.5, 0.0, 0.4503], ["Ga", 0.6667, 0.3333, 0.4503], ["Ga", 0.8333, 0.6667, 0.4503], ["Ga", 0.8333, 0.1667, 0.4503], ["N", 0.1667, 0.6667, 0.4377], ["N", 0.3333, 1.0, 0.4377], ["N", 0.1667, 0.1667, 0.4377], ["N", 0.3333, 0.5, 0.4377], ["N", 0.5, 0.8333, 0.4377], ["N", 0.5, 0.3333, 0.4377], ["N", 0.6667, 0.6667, 0.4377], ["N", 0.8333, 1.0, 0.4377], ["N", 0.6667, 0.1667, 0.4377], ["N", 0.8333, 0.5, 0.4377], ["N", 0.0, 0.8333, 0.4377], ["N", 1.0, 0.3333, 0.4377], ["Ga", 0.1667, 0.6667, 0.3991], ["Ga", 0.3333, 1.0, 0.3991], ["Ga", 0.1667, 0.1667, 0.3991], ["Ga", 0.3333, 0.5, 0.3991], ["Ga", 0.5, 0.8333, 0.3991], ["Ga", 0.5, 0.3333, 0.3991], ["Ga", 0.6667, 0.6667, 0.3991], ["Ga", 0.8333, 1.0, 0.3991], ["Ga", 0.6667, 0.1667, 0.3991], ["Ga", 0.8333, 0.5, 0.3991], ["Ga", 0.0, 0.8333, 0.3991], ["Ga", 1.0, 0.3333, 0.3991], ["N", 0.0, 0.5, 0.3865], ["N", 0.1667, 0.8333, 0.3865], ["N", 0.0, 0.0, 0.3865], ["N", 0.1667, 0.3333, 0.3865], ["N", 0.3333, 0.6667, 0.3865], ["N", 0.3333, 0.1667, 0.3865], ["N", 0.5, 0.5, 0.3865], ["N", 0.6667, 0.8333, 0.3865], ["N", 0.5, 0.0, 0.3865], ["N", 0.6667, 0.3333, 0.3865], ["N", 0.8333, 0.6667, 0.3865], ["N", 0.8333, 0.1667, 0.3865], ["Ga", 0.0, 0.5, 0.348], ["Ga", 0.1667, 0.8333, 0.348], ["Ga", 0.0, 0.0, 0.348], ["Ga", 0.1667, 0.3333, 0.348], ["Ga", 0.3333, 0.6667, 0.348], ["Ga", 0.3333, 0.1667, 0.348], ["Ga", 0.5, 0.5, 0.348], ["Ga", 0.6667, 0.8333, 0.348], ["Ga", 0.5, 0.0, 0.348], ["Ga", 0.6667, 0.3333, 0.348], ["Ga", 0.8333, 0.6667, 0.348], ["Ga", 0.8333, 0.1667, 0.348], ["N", 0.1667, 0.6667, 0.3354], ["N", 0.3333, 1.0, 0.3354], ["N", 0.1667, 0.1667, 0.3354], ["N", 0.3333, 0.5, 0.3354], ["N", 0.5, 0.8333, 0.3354], ["N", 0.5, 0.3333, 0.3354], ["N", 0.6667, 0.6667, 0.3354], ["N", 0.8333, 1.0, 0.3354], ["N", 0.6667, 0.1667, 0.3354], ["N", 0.8333, 0.5, 0.3354], ["N", 0.0, 0.8333, 0.3354], ["N", 1.0, 0.3333, 0.3354], ["H", 0.3333, 1.0, 0.3153], ["H", 0.1667, 0.1667, 0.3153], ["H", 0.3333, 0.5, 0.3153], ["H", 0.5, 0.8333, 0.3153], ["H", 0.6667, 0.6667, 0.3153], ["H", 0.6667, 0.1667, 0.3153], ["H", 0.8333, 0.5, 0.3153], ["H", 0.0, 0.8333, 0.3153], ["H", 1.0, 0.3333, 0.3153], ["Ga", 0.0089, 0.5117, 0.9952], ["Ga", 0.1699, 0.8408, 0.9995], ["Ga", 0.0012, 0.994, 0.0051], ["Ga", 0.1667, 0.3273, 0.9979], ["Ga", 0.3399, 0.6644, 0.9969], ["Ga", 0.3396, 0.1697, 0.0096], ["Ga", 0.5013, 0.5034, 0.9975], ["Ga", 0.6696, 0.8351, 0.0084], ["Ga", 0.5048, 0.0038, 0.9958], ["Ga", 0.6647, 0.3327, 0.9985], ["Ga", 0.8326, 0.6749, 0.9972], ["Ga", 0.8373, 0.1716, 0.9962], ["N", 0.177, 0.6751, 0.0113], ["N", 0.3418, 0.003, 0.0134], ["N", 0.1661, 0.1621, 0.0143], ["N", 0.3324, 0.4961, 0.0115], ["N", 0.5021, 0.8365, 0.0121], ["N", 0.503, 0.341, 0.0135], ["N", 0.6655, 0.6657, 0.0137], ["N", 0.839, 0.0052, 0.0125], ["N", 0.6705, 0.167, 0.0114], ["N", 0.8347, 0.5052, 0.0097], ["N", 0.0006, 0.8299, 0.0139], ["N", 0.0034, 0.3374, 0.0102], ["Ga", 0.1678, 0.6666, 0.0496], ["Ga", 0.3346, 0.9971, 0.0517], ["Ga", 0.1657, 0.1678, 0.0528], ["Ga", 0.3333, 0.4999, 0.0499], ["Ga", 0.4965, 0.8334, 0.051], ["Ga", 0.504, 0.3379, 0.0519], ["Ga", 0.6666, 0.6637, 0.0518], ["Ga", 0.8349, 0.0036, 0.0521], ["Ga", 0.6669, 0.1662, 0.0497], ["Ga", 0.8347, 0.501, 0.0491], ["Ga", 0.9998, 0.8307, 0.0518], ["Ga", 0.0003, 0.3351, 0.0492], ["N", 0.0, 0.5, 0.0638], ["N", 0.1667, 0.8333, 0.0638], ["N", 0.0, 0.0, 0.0638], ["N", 0.1667, 0.3333, 0.0638], ["N", 0.3333, 0.6667, 0.0638], ["N", 0.3333, 0.1667, 0.0638], ["N", 0.5, 0.5, 0.0638], ["N", 0.6667, 0.8333, 0.0638], ["N", 0.5, 0.0, 0.0638], ["N", 0.6667, 0.3333, 0.0638], ["N", 0.8333, 0.6667, 0.0638], ["N", 0.8333, 0.1667, 0.0638], ["Ga", 0.0, 0.5, 0.1023], ["Ga", 0.1667, 0.8333, 0.1023], ["Ga", 0.0, 0.0, 0.1023], ["Ga", 0.1667, 0.3333, 0.1023], ["Ga", 0.3333, 0.6667, 0.1023], ["Ga", 0.3333, 0.1667, 0.1023], ["Ga", 0.5, 0.5, 0.1023], ["Ga", 0.6667, 0.8333, 0.1023], ["Ga", 0.5, 0.0, 0.1023], ["Ga", 0.6667, 0.3333, 0.1023], ["Ga", 0.8333, 0.6667, 0.1023], ["Ga", 0.8333, 0.1667, 0.1023], ["N", 0.1667, 0.6667, 0.1149], ["N", 0.3333, 1.0, 0.1149], ["N", 0.1667, 0.1667, 0.1149], ["N", 0.3333, 0.5, 0.1149], ["N", 0.5, 0.8333, 0.1149], ["N", 0.5, 0.3333, 0.1149], ["N", 0.6667, 0.6667, 0.1149], ["N", 0.8333, 1.0, 0.1149], ["N", 0.6667, 0.1667, 0.1149], ["N", 0.8333, 0.5, 0.1149], ["N", 0.0, 0.8333, 0.1149], ["N", 1.0, 0.3333, 0.1149], ["Ga", 0.1667, 0.6667, 0.1534], ["Ga", 0.3333, 1.0, 0.1534], ["Ga", 0.1667, 0.1667, 0.1534], ["Ga", 0.3333, 0.5, 0.1534], ["Ga", 0.5, 0.8333, 0.1534], ["Ga", 0.5, 0.3333, 0.1534], ["Ga", 0.6667, 0.6667, 0.1534], ["Ga", 0.8333, 1.0, 0.1534], ["Ga", 0.6667, 0.1667, 0.1534], ["Ga", 0.8333, 0.5, 0.1534], ["Ga", 0.0, 0.8333, 0.1534], ["Ga", 1.0, 0.3333, 0.1534], ["N", 0.0, 0.5, 0.1661], ["N", 0.1667, 0.8333, 0.1661], ["N", 0.0, 0.0, 0.1661], ["N", 0.1667, 0.3333, 0.1661], ["N", 0.3333, 0.6667, 0.1661], ["N", 0.3333, 0.1667, 0.1661], ["N", 0.5, 0.5, 0.1661], ["N", 0.6667, 0.8333, 0.1661], ["N", 0.5, 0.0, 0.1661], ["N", 0.6667, 0.3333, 0.1661], ["N", 0.8333, 0.6667, 0.1661], ["N", 0.8333, 0.1667, 0.1661], ["Ga", 0.0, 0.5, 0.2046], ["Ga", 0.1667, 0.8333, 0.2046], ["Ga", 0.0, 0.0, 0.2046], ["Ga", 0.1667, 0.3333, 0.2046], ["Ga", 0.3333, 0.6667, 0.2046], ["Ga", 0.3333, 0.1667, 0.2046], ["Ga", 0.5, 0.5, 0.2046], ["Ga", 0.6667, 0.8333, 0.2046], ["Ga", 0.5, 0.0, 0.2046], ["Ga", 0.6667, 0.3333, 0.2046], ["Ga", 0.8333, 0.6667, 0.2046], ["Ga", 0.8333, 0.1667, 0.2046], ["N", 0.1667, 0.6667, 0.2172], ["N", 0.3333, 1.0, 0.2172], ["N", 0.1667, 0.1667, 0.2172], ["N", 0.3333, 0.5, 0.2172], ["N", 0.5, 0.8333, 0.2172], ["N", 0.5, 0.3333, 0.2172], ["N", 0.6667, 0.6667, 0.2172], ["N", 0.8333, 1.0, 0.2172], ["N", 0.6667, 0.1667, 0.2172], ["N", 0.8333, 0.5, 0.2172], ["N", 0.0, 0.8333, 0.2172], ["N", 1.0, 0.3333, 0.2172], ["H", 0.3333, 1.0, 0.2373], ["H", 0.1667, 0.1667, 0.2373], ["H", 0.3333, 0.5, 0.2373], ["H", 0.5, 0.8333, 0.2373], ["H", 0.6667, 0.6667, 0.2373], ["H", 0.6667, 0.1667, 0.2373], ["H", 0.8333, 0.5, 0.2373], ["H", 0.0, 0.8333, 0.2373], ["H", 1.0, 0.3333, 0.2373], ["Zr", 0.2587, 0.1315, 0.8301], ["Ca", 0.6077, 0.4272, 0.9333], ["O", 0.821, 0.7223, 0.7741], ["O", 0.4795, 0.1768, 0.6435], ["O", 0.1904, 0.3885, 0.5912], ["O", 0.7856, 0.8807, 0.8403], ["Zr", 0.2553, 0.9677, 0.7229], ["O", 0.6699, 0.4222, 0.7676], ["O", 0.429, 0.2228, 0.8086], ["O", 0.9365, 0.768, 0.8696], ["O", 0.749, 0.1715, 0.641], ["O", 0.178, 0.2696, 0.9649], ["Ca", 0.6715, 0.178, 0.9396], ["Ca", 0.3109, 0.449, 0.9381], ["Ca", 0.275, 0.7851, 0.9459], ["O", 0.1343, 0.7355, 0.9117], ["O", 0.5281, 0.5278, 0.9622], ["Zr", 0.5686, 0.0883, 0.6665], ["Ca", 0.6664, 0.9621, 0.6149], ["Ca", 0.6638, 0.3232, 0.8065], ["O", 0.7681, 0.3901, 0.9125], ["Ca", 0.6827, 0.6162, 0.7294], ["O", 0.7353, 0.8033, 0.9084], ["Ca", 0.0, 0.3082, 0.7648], ["O", 0.0739, 0.0094, 0.8127], ["O", 0.0343, 0.3341, 0.8222], ["Ca", 0.8873, 0.2868, 0.6795], ["Ca", 0.2892, 0.4829, 0.8158], ["Ca", 0.9863, 0.2599, 0.6149], ["O", 0.4002, 0.1789, 0.7308], ["Ca", 0.2675, 0.7664, 0.672], ["O", 0.2462, 0.2851, 0.8484], ["Ca", 0.99, 0.8904, 0.6166], ["Zr", 0.2741, 0.2735, 0.7221], ["O", 0.1246, 0.0465, 0.7134], ["O", 0.4581, 0.9025, 0.6436], ["O", 0.1912, 0.401, 0.7166], ["Zr", 0.6567, 0.6271, 0.6144], ["O", 0.8778, 0.399, 0.789], ["Ca", 0.5624, 0.3937, 0.6697], ["O", 0.0435, 0.5583, 0.9612], ["O", 0.971, 0.1, 0.8807], ["O", 0.3867, 0.3021, 0.9203], ["O", 0.011, 0.5127, 0.8648], ["Ca", 0.9372, 0.6943, 0.6841], ["O", 0.1977, 0.9093, 0.7587], ["O", 0.8694, 0.0453, 0.7742], ["O", 0.2171, 0.6351, 0.823], ["O", 0.1979, 0.2453, 0.7604], ["O", 0.4206, 0.9707, 0.6991], ["Ca", 0.6398, 0.7541, 0.9475], ["Ca", 0.8193, 0.5204, 0.8736], ["O", 0.6708, 0.2795, 0.6859], ["Ca", 0.2786, 0.1316, 0.9498], ["O", 0.4102, 0.6974, 0.696], ["O", 0.8233, 0.7041, 0.5885], ["Ca", 0.3442, 0.5685, 0.7467], ["Ca", 0.0661, 0.5315, 0.7185], ["Zr", 0.8779, 0.5708, 0.7688], ["O", 0.0659, 0.8936, 0.6584], ["Zr", 0.0052, 0.509, 0.8223], ["Ca", 0.3693, 0.6022, 0.6051], ["Ca", 0.8612, 0.0592, 0.7195], ["O", 0.8855, 0.3853, 0.587], ["Ca", 0.888, 0.7549, 0.8196], ["O", 0.5772, 0.7677, 0.5877], ["Ca", 0.6614, 0.8135, 0.7735], ["O", 0.0219, 0.6784, 0.7997], ["Ca", 0.2254, 0.1684, 0.8896], ["Ca", 0.6292, 0.7554, 0.6711], ["O", 0.8017, 0.5038, 0.8313], ["Ca", 0.0735, 0.333, 0.8675], ["Ca", 0.1521, 0.7827, 0.8694], ["O", 0.4882, 0.9851, 0.9603], ["O", 0.6774, 0.8248, 0.7286], ["Ca", 0.01, 0.4972, 0.9182], ["O", 0.4618, 0.5631, 0.64], ["O", 0.8308, 0.1458, 0.9607], ["O", 0.4564, 0.4519, 0.7299], ["O", 0.4497, 0.5651, 0.7848], ["O", 0.4516, 0.8243, 0.7544], ["O", 0.6766, 0.4777, 0.6304], ["Ca", 0.9986, 0.1632, 0.9309], ["O", 0.138, 0.5524, 0.7603], ["O", 0.6059, 0.2929, 0.965], ["Ca", 0.0564, 0.0018, 0.7678], ["O", 0.8293, 0.7536, 0.9658], ["O", 0.7078, 0.621, 0.6864], ["O", 0.7541, 0.8127, 0.6333], ["O", 0.2972, 0.2757, 0.678], ["O", 0.3637, 0.1739, 0.5893], ["O", 0.3768, 0.6666, 0.9616], ["Ca", 0.2435, 0.7573, 0.7815], ["Ca", 0.3587, 0.9976, 0.6136], ["O", 0.1109, 0.1407, 0.63], ["O", 0.4906, 0.4905, 0.5888], ["Zr", 0.1122, 0.0929, 0.6684], ["O", 0.2611, 0.0247, 0.861], ["O", 0.1544, 0.8527, 0.5919], ["O", 0.9715, 0.1354, 0.6799], ["O", 0.122, 0.3734, 0.9115], ["O", 0.8738, 0.2728, 0.7265], ["O", 0.0925, 0.5174, 0.6714], ["Zr", 0.5196, 0.8672, 0.7172], ["Ca", 0.3388, 0.3026, 0.6176], ["O", 0.8606, 0.0949, 0.5873], ["Ca", 0.9215, 0.0889, 0.8172], ["Ca", 0.6799, 0.2897, 0.6136], ["Ca", 0.2758, 0.4779, 0.6766], ["O", 0.1742, 0.8983, 0.9659], ["O", 0.5453, 0.0407, 0.589], ["Zr", 0.8547, 0.8926, 0.8763], ["Ca", 0.0007, 0.812, 0.9338], ["Ca", 0.6798, 0.299, 0.7292], ["O", 0.8725, 0.5594, 0.7292], ["Ca", 0.4425, 0.3584, 0.772], ["O", 0.1434, 0.7713, 0.7057], ["O", 0.0996, 0.034, 0.9241], ["O", 0.6734, 0.0047, 0.6916]]}, "definitions": "The barrier for holes is the channel's valence edge less the insulator's, and that for electrons is the insulator's conduction edge less the channel's. By our own rule, the glass's valence edge passes over one filled level for every 20 anions, which in oxides usually puts it 0.2 to 0.7 eV under the highest, and with nitrogen can put it further. Its conduction edge passes over up to as many empty levels that are spread over fewer than ten atoms.", "run_times": ["r²SCAN and HSE06 on the channel's crystal (4 atoms): 11 s on 16 vCPUs (Intel Xeon).", "melt, quench and vibrations of the glass with PET-MAD, 6 runs (110 atoms): 1,122 to 1,325 s each on 4 vCPUs (Intel Xeon).", "r²SCAN relaxation of the glass in the DFT code, 6 runs (110 atoms): 124 to 864 s each on 16 vCPUs (AMD EPYC, Intel Xeon).", "levels of the glass in the DFT code, once with HSE06 and twice with dielectric-dependent PBE0, 6 runs (110 atoms): 253 to 514 s each on 16 vCPUs (AMD EPYC, Intel Xeon).", "melt and quench of the insulator on the channel with PET-MAD, 10 runs (287 atoms): 592 to 1,613 s each on 16 vCPUs (AMD EPYC, Intel Xeon).", "r²SCAN relaxation of the stack in the DFT code, 10 runs (377 atoms): 356 to 778 s each on 16 vCPUs (AMD EPYC, Intel Xeon)."]}